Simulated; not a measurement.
{"material": "amorphous Si₀.₈Al₀.₂O₁.₉ on monolayer MoSe₂", "family": "amorphous insulators on monolayer channels", "design": {"channel": "MoSe2", "host": "Si", "guest": "Al", "share": 0.2, "nitrogen": 0}, "what": "band alignment of amorphous Si₀.₈Al₀.₂O₁.₉ and monolayer MoSe₂, as the mean of 16 stacks", "method": "A stack is periodic, with one perfect trigonal prismatic sheet of 12 formula units between the two faces of a film of the insulator. The film was melted and quenched alone by the learned potential PET-MAD, with every mass set to 25 u, and four hydrogens on each face, which extra anions balance (two H₂O in an oxide). Restraints kept it within 21 Å, the anions apart, and each hydrogen on an anion near its face. That potential, with D3's dispersion, laid the sheet on the film and set the stack's height. Then r²SCAN+rVV10 relaxed its atoms for up to about eight steps at Γ, and r²SCAN at one other k-point lined up the sheet and the film's middle by the potentials at their atoms. The insulator's edges are medians over 6 cells of the glass alone, which PET-MAD quenched and r²SCAN relaxed. They are from PBE0 with 1/ε∞ of exact exchange, in one snapshot of PET-MAD's zero-point and 300 K vibrations. The sheet is cut from the 2H crystal, as r²SCAN+rVV10 relaxes that. Its edges are the free sheet's in HSE06, each moved as spin–orbit coupling moves r²SCAN's. The code is our DFT code, but for the crystal, the spin–orbit shifts and the glass's ε∞, which are VASP's. The optical permittivity is from r²SCAN in VASP.", "check_against_measurements": {"summary": "This method failed its check, against 20 barriers for holes by photoemission on MoS₂ and WS₂ of one or more layers. A change of insulator was 1.31 eV off (root mean square), where 0.5 was allowed and predicting no change gives 1.28. The values were 1.0 eV off, and the worst, one each of TiO₂ and ZnO, 2.5 eV. Three changes of channel on silica were 0.95 eV off, against 0.57. Six conduction edges by internal photoemission were from 0.4 eV too low to 1.4 eV too high. These figures are from before hydrogen was tethered to the anions in the melt. The channel's gap, which the barrier for electrons subtracts, is unchecked, as are the density, the permittivity and the bonds.", "properties": {}}, "caveats": ["The barriers rest on the dipoles of the film's faces, which the potential and the assumed amount of hydrogen set, and the standard errors leave that out. The potential feels no long-range field, and nothing keeps a film unpolarised. So a stack's barriers are for the film's middle, between faces whose own can differ by 2 eV. An insulator that is grown on a sheet may meet it quite differently, and its screening of the sheet's gap isn't included.", "A stack has a gap if r²SCAN gives it over 0.3 eV at its one k-point. The others are averaged in, and the mean is unsound if they are the majority.", "By our own rule, a cell is partly crystallised if its cations' strongest Bragg peak is over half a perfect crystal's. Glassy ones have 0.15 to 0.4 of it, and some lie between.", "The hybrid's gaps of these glasses can miss those of real films by about 2 eV either way. Silica's is 9.9 eV against a measured 8.9 (Afanas'ev and Stesmans, 2000).", "The quick quench leaves defects in some films, such as molecules of water, or silicon with under four anions."], "percent_of_stacks_with_a_gap": 100.0, "channel_gap_ev": 1.799, "values": {"electron_barrier_ev": 2.297, "hole_barrier_ev": 4.881, "insulator_gap_ev": 8.977, "density_g_cm3": 2.261, "optical_permittivity": 2.173}, "standard_errors_of_sampling": {"electron_barrier_ev": 0.188, "hole_barrier_ev": 0.178, "insulator_gap_ev": 0.118, "density_g_cm3": 0.059, "optical_permittivity": 0.037}, "standard_deviation_between_stacks_ev": 0.686, "with_the_glass_edges_from": {"r2scan": {"electron_barrier_ev": 1.244, "hole_barrier_ev": 2.349}, "hse06": {"electron_barrier_ev": 1.489, "hole_barrier_ev": 3.228}, "dielectric_dependent_pbe0_at_rest": {"electron_barrier_ev": 2.505, "hole_barrier_ev": 5.096}}, "partly_crystallised_but_counted_with_the_rest": {"stacks": "0 of 16", "cells_of_the_glass": "0 of 6"}, "estimate_for_four_sheets": {"how": "No such stack was calculated. Four free sheets' edges are placed by the potentials at their outermost sheet's atoms, in the monolayer's line-up. They are from a 6×6 k-mesh, which can widen the gap by about 0.1 eV.", "electron_barrier_ev": 2.336, "hole_barrier_ev": 5.102, "channel_gap_ev": 1.539}, "definitions": "The barrier for holes is the channel's valence edge less the insulator's, and that for electrons is the insulator's conduction edge less the channel's. By our own rule, the glass's valence edge passes over one filled level for every 20 anions, which in oxides usually puts it 0.2 to 0.7 eV under the highest, and with nitrogen can put it further. Its conduction edge passes over up to as many empty levels that are spread over fewer than ten atoms.", "run_times": ["r²SCAN and HSE06 on the channel in our DFT code, 2 runs (3 to 12 atoms): 10 to 58 s each on 16 vCPUs (AMD EPYC).", "melt, quench and vibrations of the glass with PET-MAD, 6 runs (116 atoms): 2,184 to 2,346 s each on 4 vCPUs (AMD EPYC).", "r²SCAN relaxation of the glass in our DFT code, 6 runs (116 atoms): 107 to 225 s each on 16 vCPUs (AMD EPYC, Intel Xeon).", "levels of the glass in our DFT code, once with HSE06 and twice with dielectric-dependent PBE0, 6 runs (116 atoms): 189 to 423 s each on 16 vCPUs (AMD EPYC).", "melt and quench of the film with PET-MAD, 16 runs (157 atoms): 2,177 to 3,056 s each on 4 vCPUs (AMD EPYC).", "relaxation of the sheet on the film with PET-MAD and D3, 16 runs (193 atoms): 630 to 1,792 s each on 4 vCPUs (AMD EPYC).", "r²SCAN+rVV10 relaxation of the stack in our DFT code, 16 runs (193 atoms): 75 to 249 s each on 16 vCPUs (AMD EPYC, Intel Xeon)."]}